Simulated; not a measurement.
{"formula": "TiVW14", "space_group": "Cmmm", "property": "plasma frequency and Fermi velocity", "method": {"name": "r²SCAN", "program": "The DFT code and BoltzTraP2 26.3.1", "known_error": "In our tests on 28 metals, its plasma frequencies missed the measured ones by 13% in the median and were mostly too high, most of all in the magnets Fe and FeSn, at 1.7 and 2.6 times the measured."}, "notes": ["BoltzTraP2 interpolated the bands from 7056 irreducible k-points. The sums over the Fermi surface are at 300 K, without spin–orbit coupling. The plasma frequency is Drude's, unscreened. All electrons are taken to have one mean free path λ, which isn't calculated. Correlations that make electrons heavier are left out."], "values": {"plasma_frequency_eV": 5.85, "rms_fermi_velocity_1e5_m_per_s": 7.49, "resistivity_times_mean_free_path_1e-16_ohm_m2": 12.0, "lowest_plasma_frequency_eV": 5.76, "highest_plasma_frequency_eV": 5.9, "resistivity_times_mean_free_path_along_best_axis_1e-16_ohm_m2": 11.7, "resistivity_times_mean_free_path_along_worst_axis_1e-16_ohm_m2": 12.1}, "structure": {"cell": {"a": 6.313, "b": 8.931, "c": 8.912}, "sites": [["Ti", "2a", 0, 0, 0], ["V", "2b", 0.5, 0, 0], ["W", "2c", 0.5, 0, 0.5], ["W", "2d", 0, 0, 0.5], ["W", "4e", 0.25, 0.25, 0], ["W", "4f", 0.25, 0.25, 0.5], ["W", "8n", 0, 0.2496, 0.2479], ["W", "8o", 0.2518, 0, 0.2498]], "relaxed_in": "r²SCAN", "starting_structure": "a calculated one from the Alexandria database"}, "ground_state": {"method": "r²SCAN", "program": "dft", "energy_above_hull_meV_per_atom": 14, "magnetic_order": "none"}, "notes_on_the_results": {"notes": ["The plasma frequency is 5.90 eV along c, 5.89 along a and 5.76 along b, with a root mean square of 5.85. On their own k-mesh, these sums have 0.37 states per eV and atom at the Fermi level.", "The resistivity times λ is 11.7 × 10⁻¹⁶ Ω m² along a, 12.1 along c and 12.1 along b, with a harmonic mean of 12.0."]}, "run_times": {"this_property": ["r²SCAN single point with band energies, 22 runs (16 atoms, 245 k-points): from 14 s (bands at 64 k-points) to 70 s (bands at 784 k-points) on 16 vCPUs, summing to 15 min.", "BoltzTraP2, band interpolation and Boltzmann transport, 5 runs (16 atoms, 15 bands): from 7 s (64 irreducible k-points) to 47 s (2,496 irreducible k-points) on 4 vCPUs (AMD EPYC), summing to 1.7 min.", "BoltzTraP2, band interpolation and Boltzmann transport (16 atoms, 15 bands, 7,056 irreducible k-points): 3.9 min on 32 vCPUs (AMD EPYC).", "Together these used 6.1 vCPU-hours."]}}